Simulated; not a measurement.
{"property": "how strain changes a hop's barrier", "host": "4H-SiC", "formula": "SiC", "defect": "an interstitial Li", "symbol": "Li_i", "method": "Plane-wave PAW DFT, in a supercell of 160 sites with one k-point away from Γ, Gaussian smearing of 0.01 eV and no symmetry, at 0 K and without vibrations, dispersion or spin–orbit coupling. The starts are the lowest form and the highest saddle of the lowest path for long-range travel that a search with elastic bands had found in r²SCAN, without strain and with an older build. r²SCAN relaxed the atoms to 0.005 eV/Å without strain, and to 0.01 at each strain of the series. The saddle, to twice those forces, came from a minimum-mode search that tested its curvature and order once but not its ends, and was mostly followed by relaxations across that mode and our own Newton steps along it. HSE06 and PBEsol each moved the atoms again, without strain. Each method has its own lattice and elastic constants, and its cutoff's middle is 450 eV in r²SCAN, 390 eV in HSE06 and 390 eV in PBEsol. Each relaxed cell was searched for lower electronic states. A strained one starts from the unstrained structure and magnetic order, so another form may come lower under strain. Dipoles come from the stress less the perfect supercell's, averaged over the defect's own symmetry. Charged formation energies have Kumagai and Oba's correction, with r²SCAN's static permittivity and its slope in the strain. Their dipoles take the band edge's own slope, in place of the program's estimated offset. A barrier is a plain difference of energies.", "known_error": "This kind missed its check against measurements. The main methods missed five measured migration volumes, all small, by 93% of their mean size on average. Only one was in a host with a gap, germanium, where r²SCAN has the right sign but over twice the size. No saddle's anisotropy was checked. A migration volume can depend on the supercell's size, mostly in oxides and Ge. In r²SCAN a larger supercell changed 13 of 77 migration volumes by over 10% and 0.5 Å³, with a median of 19% among those. Ten of them were among the 32 in oxides, and two among the five in Ge.", "definitions": "Strain and stress are positive in tension. The conventional cell's a lies along x and its b in the plane of x and y, and tensors are listed as xx, yy, zz, yz, xz and xy. The elastic dipole is minus the formation energy's slope in the strain, with the atoms' chemical potentials fixed. The relaxation volume is that energy's slope in the pressure, where 1 Å³ is 6.24 meV/GPa. It's the crystal's change of volume at a fixed number of sites. An atom's listed neighbours are only its nearest, and may leave out bonds that are over about a tenth longer. A charged defect's values depend on where its electrons go, and have the Fermi level tied to the valence band's top unless they name the conduction band. Where a strain splits either edge, dipoles and slopes take its mean. The barrier is the saddle's energy over the lowest form's, which needn't lie beside it, and leaves out the defect's formation. The migration dipole is the saddle's less the mean over the lowest form's orientations, and a positive migration volume means that pressure raises the barrier. Under biaxial strain the crystal is a film on the named plane with a free face, and under uniaxial stress a bar along the named direction with free sides, both by linear elasticity. Slopes are for the printed orientation under each equivalent plane or direction. The series takes at each sign the one that lowers the energy most, as if the defect could turn, and does so for the form and the saddle separately, so it gives the easiest copy of this hop, which needn't be enough for long-range travel. The barrier's slopes hold only while a strain splits the lowest form's orientations by less than kT.", "notes": ["Another path's top lay within 0.15 eV of this saddle, and could come lower under strain.", "This charge needn't be the stable one at a given Fermi level.", "Without strain, one such path runs only within one plane, or any equivalent one, and the search found none as low that spreads further."], "host_crystal": {"space_group": "P6_3mc", "a_b_c_Å": {"r²SCAN": [3.078, 3.078, 10.077], "HSE06": [3.073, 3.073, 10.056], "PBEsol": [3.078, 3.078, 10.075]}, "volume_per_atom_Å3": {"r²SCAN": 10.33, "HSE06": 10.28, "PBEsol": 10.33}, "bulk_modulus_GPa": {"r²SCAN": 227, "HSE06": 233, "PBEsol": 222}, "elastic_constants_in_r²SCAN_GPa": {"C11": 524, "C12": 108, "C13": 51, "C33": 573, "C44": 172, "C66": 208}, "band_gap_eV": {"r²SCAN": 2.61, "HSE06": 3.15, "PBEsol": 2.12}, "gap_under_pressure_meV_per_GPa": {"r²SCAN": 2.2, "HSE06": 2.4, "PBEsol": 1.1}}, "lowest_form": {"charge": 1, "net_spin_μB": 0, "structure_in_r²SCAN": {"point_group_within_0.1_Å": "3m", "in_words": "One Li lies between the sites, with 4 C at 1.89 Å and 6 Si at 2.26 to 2.27 Å.", "nearest_atoms_Å": ["Li 0.00 0.00 0.00", "C 1.54 0.89 0.63", "C 0.00 -1.78 0.63", "C 0.00 0.00 -1.89", "C -1.54 0.89 0.63", "Si 1.60 0.92 -1.31", "Si 0.00 -1.84 -1.31", "Si -1.60 -0.92 1.31", "Si 1.60 -0.92 1.31", "Si -1.60 0.92 -1.31", "Si 0.00 1.84 1.31"]}, "Bader_charges_and_volumes_in_r²SCAN": "Li +0.81 e and 2.0 Å³; the perfect host's C -2.89 e and 16.4 Å³; the perfect host's Si +2.89 e and 4.2 Å³", "elastic_dipole_eV": {"r²SCAN": [8.5, 8.5, 3.9, 0.0, 0.0, 0.0], "HSE06": [8.2, 8.2, 3.7, 0.0, 0.0, 0.0], "PBEsol": [8.4, 8.4, 3.6, 0.0, 0.0, 0.0]}, "relaxation_volume_Å3": {"r²SCAN": 4.9, "HSE06": 4.6, "PBEsol": 4.9}, "relaxation_volume_with_the_Fermi_level_at_the_conduction_band_Å3": {"r²SCAN": 5.3, "HSE06": 5.0, "PBEsol": 5.1}}, "saddle": {"charge": 1, "net_spin_μB": 0, "structure_in_r²SCAN": {"point_group_within_0.1_Å": "m", "in_words": "One Li lies between the sites, with 3 C at 1.86 Å and 3 Si at 1.98 to 1.99 Å.", "nearest_atoms_Å": ["Li 0.00 0.00 0.00", "C 1.56 -0.16 1.01", "C 0.00 -1.05 -1.53", "C -1.56 -0.16 1.01", "Si -1.71 -0.19 -0.99", "Si 0.00 0.80 1.82", "Si 1.71 -0.19 -0.99"]}, "Bader_charges_and_volumes_in_r²SCAN": "Li +0.80 e and 2.1 Å³", "elastic_dipole_eV": {"r²SCAN": [13.1, 6.5, 8.2, 2.9, 0.0, 0.0], "HSE06": [12.7, 6.3, 8.0, 2.8, 0.0, 0.0], "PBEsol": [12.7, 6.5, 7.7, 2.7, 0.0, 0.0]}, "relaxation_volume_Å3": {"r²SCAN": 6.5, "HSE06": 6.2, "PBEsol": 6.5}, "relaxation_volume_with_the_Fermi_level_at_the_conduction_band_Å3": {"r²SCAN": 6.9, "HSE06": 6.6, "PBEsol": 6.7}}, "hop": {"largest_moves_between_its_ends": "Li by (0.0, 1.8, -0.6) Å", "barrier_eV": {"r²SCAN": 2.01, "HSE06": 2.01, "PBEsol": 1.92}, "migration_dipole_eV": {"r²SCAN": [4.5, -2.0, 4.3, 2.9, 0.0, 0.0], "HSE06": [4.5, -2.0, 4.2, 2.8, 0.0, 0.0], "PBEsol": [4.3, -1.8, 4.1, 2.7, 0.0, 0.0]}, "migration_volume_Å3": {"r²SCAN": 1.6, "HSE06": 1.5, "PBEsol": 1.6}, "slopes_of_the_barrier": {"meV_per_%_of_biaxial_strain": {"(0 0 1)": {"r²SCAN": -18, "HSE06": -16, "PBEsol": -16}}, "meV_per_%_of_strain_under_uniaxial_stress": {"[1 0 0]": {"r²SCAN": -46, "HSE06": -45, "PBEsol": -44}, "[1 1 0], [0 1 0]": {"r²SCAN": 13, "HSE06": 13, "PBEsol": 13}}}, "classical_rates_with_an_assumed_prefactor_of_1e13_per_s": {"at_400_°C": {"log10_of_hops_per_s": {"r²SCAN": -2.1, "HSE06": -2.1, "PBEsol": -1.4}, "factor_at_1_GPa_of_pressure": {"r²SCAN": 0.84, "HSE06": 0.85, "PBEsol": 0.84}, "range_of_the_methods_in_decades": 0.7}, "at_1000_°C": {"log10_of_hops_per_s": {"r²SCAN": 5.0, "HSE06": 5.0, "PBEsol": 5.4}, "factor_at_1_GPa_of_pressure": {"r²SCAN": 0.91, "HSE06": 0.92, "PBEsol": 0.91}, "range_of_the_methods_in_decades": 0.4}}}, "agreement_of_the_methods": "Each of the defect's volumes and slopes has 3 methods. Of the 8 that aren't close to zero, they agree on every sign, and their range is a median 5% of the largest size. With r²SCAN in a supercell of 320 sites with its own shape and k-point, the migration volume is 1.6 Å³ against 1.6, which differs by 0% of the host's volume per atom. Its dipole's components change by up to 0.0 eV and its principal values by 0.0, of at most 5.4. The barrier there is 2.00 eV against 2.01, a change of 0.4%.", "series_in_r²SCAN": {"hydrostatic_pressure": {"volume_change_%": [-1.5, 0.0, 1.5], "pressure_GPa": [3.51, 0.0, -3.3], "lowest_form": {"mean_distance_from_Li_to_its_4_nearest_C_Å": [1.878, 1.888, 1.898]}, "saddle": {"mean_distance_from_Li_to_its_3_nearest_C_Å": [1.849, 1.861, 1.872]}, "barrier_eV": [2.047, 2.013, 1.979]}, "biaxial_strain_on_(0 0 1)": {"strain_%": [-2.0, -1.0, 0.0, 1.0, 2.0], "stress_GPa": [-13.58, -6.51, 0.0, 5.98, 11.45], "volume_change_per_unit_strain": 1.82, "lowest_form": {"mean_distance_from_Li_to_its_4_nearest_C_Å": [1.865, 1.877, 1.888, 1.9, 1.912]}, "saddle": {"mean_distance_from_Li_to_its_3_nearest_C_Å": [1.837, 1.848, 1.861, 1.873, 1.885]}, "barrier_eV": [2.045, 2.03, 2.013, 1.995, 1.974]}, "uniaxial_stress_along_[1 0 0]_unless_another_is_named": {"strain_%": [-1.0, 0.0, 1.0], "stress_GPa": [-5.12, 0.0, 4.86], "volume_change_per_unit_strain": 0.73, "lowest_form": {"mean_distance_from_Li_to_its_4_nearest_C_Å": [1.884, 1.888, 1.893]}, "saddle": {"direction": ["[1 1 0]", null, "[1 0 0]"], "mean_distance_from_Li_to_its_3_nearest_C_Å": [1.857, 1.861, 1.869]}, "barrier_eV": [1.998, 2.013, 1.967]}}, "run_times": ["r²SCAN relaxation and search for lower states of the perfect supercell, in the DFT code (160 atoms): 68 s on 8 vCPUs (AMD EPYC).", "r²SCAN relaxation and search for lower states, in the DFT code (161 atoms): 60 s on 8 vCPUs (AMD EPYC).", "r²SCAN relaxations and searches for lower states under strain of the perfect supercell, in the DFT code, 4 runs (160 atoms): 89 to 167 s each on 8 vCPUs (AMD EPYC).", "r²SCAN relaxations and searches for lower states under strain, in the DFT code (161 atoms): 321 s on 8 vCPUs (AMD EPYC).", "r²SCAN saddle search and search for lower states, in the DFT code (161 atoms): 215 s on 8 vCPUs (AMD EPYC).", "r²SCAN saddle searches and searches for lower states under strain, in the DFT code (161 atoms): 471 s on 8 vCPUs (AMD EPYC).", "HSE06 relaxation and search for lower states of the perfect supercell, in the DFT code (160 atoms): 23 s on one H100.", "HSE06 relaxation and search for lower states, in the DFT code (161 atoms): 20 s on one H200.", "HSE06 saddle search and search for lower states, in the DFT code (161 atoms): 35 s on one H200.", "PBEsol relaxation and search for lower states of the perfect supercell, in the DFT code (160 atoms): 33 s on 8 vCPUs (AMD EPYC).", "PBEsol relaxation and search for lower states, in the DFT code (161 atoms): 30 s on 8 vCPUs (AMD EPYC).", "PBEsol saddle search and search for lower states, in the DFT code (161 atoms): 42 s on 8 vCPUs (AMD EPYC).", "r²SCAN relaxation and search for lower states of the perfect supercell, in the DFT code (320 atoms): 109 s on 16 vCPUs (AMD EPYC).", "r²SCAN relaxation and search for lower states, in the DFT code (321 atoms): 85 s on 16 vCPUs (AMD EPYC).", "r²SCAN saddle search and search for lower states, in the DFT code (321 atoms): 90 s on 16 vCPUs (AMD EPYC)."]}